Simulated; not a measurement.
{"formula": "Sr3BiN", "space_group": "Pm-3m", "property": "point defect", "of": {"defect": "N vacancy"}, "method": {"name": "HSE06 supercell at one k-point, with the atoms held where r²SCAN+rVV10 left them after a search in PBEsol, and corrected for its size", "program": "VASP 6.6.1, with our DFT code for the band gap and the permittivities, our DFT code for the step to the valence-band top, and pydefect 0.10.1 for the correction", "known_error": "Seven anion vacancies' levels were 0.5 eV from measured ones on average. Any check of this hybrid's levels against measurement, here or in the notes, used r²SCAN's step from the supercell's highest filled level to the valence-band top. None was repeated with the hybrid's own step, which is used here. That step is calculated in our DFT code, and is taken to be the same in VASP."}, "notes": ["Charges from +3 to +1 were calculated, in a supercell of 50 atoms whose images lie 11.6 Å apart. There, at one mean-value k-point, away from Γ, VASP relaxed five defect structures with PBEsol, and then, with r²SCAN+rVV10, the best at each charge that the defect held. A relaxation stops, often at its first step in the second functional, once it is predicted to gain under 4 meV more in the first or 8 meV in the second, and that gain is counted. One that runs out of steps may have up to 50 meV left. The size correction (after Kumagai and Oba) uses a static permittivity of 28.", "The remaining notes are on the crystal's structure and ground state.", "The ground state's two gaps alone don't show whether spin–orbit coupling has inverted the bands.", "Without spin–orbit coupling, the gap in r²SCAN+rVV10 of a compound of Pb, Bi or Po can be far wider than the real one, as it is in PbTe and Bi₂Te₃.", "With spin–orbit coupling a gap in r²SCAN+rVV10 is usually too narrow, unless the bands are inverted, so it needn't be nearer the real one than the gap without."], "caution": "Some of these results are doubtful; see the notes after them.", "values": {"host_band_gap_eV": 0.92, "stable_charges": [2, 1, 0], "further_charges_may_be_stable": true, "transition_levels": [{"charges": "+2/+1", "above_valence_band_eV": null, "below_conduction_band_eV": null}, {"charges": "+1/0", "above_valence_band_eV": null, "below_conduction_band_eV": null}]}, "structure": {"cell": {"a": 5.199}, "sites": [["Sr", "3c", 0, 0.5, 0.5], ["Bi", "1a", 0, 0, 0], ["N", "1b", 0.5, 0.5, 0.5]], "relaxed_in": "r²SCAN+rVV10", "starting_structure": "a calculated one from the Materials Project"}, "ground_state": {"method": "r²SCAN+rVV10", "program": "our DFT code", "energy_above_hull_meV_per_atom": 0, "magnetic_order": "none"}, "notes_on_the_results": {"notes": ["VASP then ran HSE06 on three of the defect's structures and on the perfect cell, with the atoms held. Those are the states that were stable in r²SCAN or might become so, and the hybrid hasn't tested any other charge. The valence-band top is the perfect cell's highest level, moved by HSE06's own step from its k-point to the true top, and the gap of 0.9 eV is HSE06's by our DFT code. These values leave out spin–orbit coupling, which narrows the ground state's gap by 0.21 eV. The step from the perfect cell's highest filled level to the valence-band top is 0.41 eV, by two HSE06 runs in our DFT code on r²SCAN+rVV10's structures: the perfect supercell at its one k-point, and the crystal's own cell on a k-mesh. Having only one k-point shifts that level, usually downwards through the exact exchange, and counting the step from it cancels that error.", "A carrier that is widely spread in r²SCAN isn't shown to be localised in the hybrid. In so small a cell its exchange with itself and the size correction then make its level too deep, so that isn't settled.", "As the Fermi level rises through the gap, the defect's charge goes from +2 to +1, then 0. (+2/+1) isn't settled, and came out 0.79 eV above the valence-band top and 0.13 eV below the conduction-band bottom. (+1/0) is shallow: no supercell had that charge, and a hydrogen-like model with a calculated band mass of 0.32 free-electron masses binds it by under 0.01 eV. No negative state was found to be stable in the gap.", "Counting from the valence-band top, the study from r²SCAN+rVV10's energies, in the same gap, has (+2/+1) not settled; (+1/0) not settled. Not all of that study's levels are settled.", "At a charge of +2, with one unpaired electron and 58% of the atoms' spin on six Sr, its 6 nearest Sr (at first 2.60 Å away) move about 0.15 Å outwards. At a charge of +1, its 6 nearest Sr (at first 2.60 Å away) move about 0.1 Å outwards.", "No run was made at a charge of 0, so a deeper state there isn't ruled out. No run was made at a negative charge, since the search stops where PBEsol shows no level of the defect's own for more electrons, so such a state isn't ruled out. No search was made for a distortion that traps its electron on the host's atoms, and one so light is taken to stay free.", "The remaining notes are on the crystal's structure and ground state.", "Learned potentials relaxed some other structures of this formula and put them higher, and DFT didn't calculate them, so one may still be lower."]}, "run_times": {"this_property": ["Our DFT code, r²SCAN single point, 2 runs (5 atoms): 5 s (54 k-points) and 6 s (256 k-points) on 4 vCPUs (AMD EPYC).", "Our DFT code, r²SCAN single point with band energies, 3 runs (5 atoms): from 5 s (256 k-points, bands at 2 k-points) to 10 s (256 k-points, bands at 44 k-points) on 4 vCPUs (AMD EPYC), summing to 21 s.", "Our DFT code, HSE06 single point (5 atoms, 108 k-points): 14 s on 16 vCPUs (AMD EPYC).", "Our DFT code, r²SCAN DFPT Γ-point phonons, permittivity and Born charges with their ground state (5 atoms, 256 k-points, 2,048-point k-mesh for the density and further k-points of its own for the field's response): 26 s on 16 vCPUs (AMD EPYC).", "pydefect, finite-size charge corrections, 11 runs: 2 to 3 s each on 4 vCPUs, summing to 23 s.", "Our DFT code, HSE06 single point of the perfect supercell for the step to the valence-band top (50 atoms, 1 k-point): 59 s on 16 vCPUs (Intel Xeon).", "Our DFT code, HSE06 single point with band edges for the step to the valence-band top (5 atoms, 125 k-points): 19 s on 16 vCPUs (Intel Xeon).", "Its runs, timed or not, include those on the perfect crystal, and the semilocal search for the defect's structures."]}}